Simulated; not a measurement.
{"fragment": "CHNH", "formula": "CH2N", "face": "Cu(111)", "about": "Part of a network of reactions for the thermal atomic layer deposition of Cu on itself. The slab was cut from the crystal at rev-vdW-DF2's lattice (a = 3.608 Å), and is 6.2 Å thick, with its lowest 50% of atoms held. In rev-vdW-DF2's tests of this slab with Cl, CO and an adatom, a finer k-mesh than the energies' moved an energy of adsorption by up to 0.02 eV (1.4%), a wider cell (where the site was the same) by 0.03 eV (2.2%), and more held layers by 0.04 eV (3.0%), where the percentages are of those energies' mean size.", "method": "Plane-wave PAW DFT. rev-vdW-DF2 made the structures and vibrations, from starts that learned potentials proposed, and r²SCAN+rVV10, optB88-vdW and RPBE are single points on those structures. optB88-vdW is close kin to rev-vdW-DF2, so their agreement shows little, and RPBE has no dispersion, so it binds large fragments too weakly. A star marks what is adsorbed. Each fragment is alone in its cell on a clean face, where a film that grows is crowded and rough. Energies are electronic, with no zero-point energy unless they say so. The slab is Cu64, with its lowest 32 atoms held, in a cell of 0.90 nm² by 22.5 Å, with a dipole correction. Its k-mesh is 2×2 shifted for structures and 4×4 shifted for energies, which are extrapolated from a Gaussian smearing of 0.2 eV. Each energy had a search for lower electronic states. rev-vdW-DF2's also tested for a magnet, and the other methods have spin only where it found one. Free molecules and solids were relaxed in rev-vdW-DF2 too, in cells and meshes of their own, and each method has one cutoff for them and the slab. Atoms count as bonded within 1.22 times the sum of their covalent radii plus 0.1 Å, and hollows of different stacking aren't told apart. Wavenumbers are with the slab held still, so by the reduced mass the stretch of a bond to one of its atoms is too low, by up to about half where that atom is much the lighter.", "search": "The learned potential PET-MAD relaxed 40 starts, which were made by docking it at random sites. It then tried 16 changes to the lowest. Another learned potential relaxed 96 more starts. DFT relaxed 4 of the proposed structures.", "known_errors": ["Against 9 binding energies of H, O and small molecules on Ru, Rh and Ir, derived from measurements, the mean absolute error was 0.33 eV (29% of the mean size) in rev-vdW-DF2, 0.49 (43%) in r²SCAN+rVV10, 0.33 (29%) in optB88-vdW and 0.29 (25%) in RPBE. In rev-vdW-DF2, all of them were too strong. RPBE's error is mostly that of NH₃ and two alkanes, which it binds too weakly or not at all. In rev-vdW-DF2, 7 differences between them of over 0.2 eV (0.61 on average) were 25% off, and 100% had the right sign. So rev-vdW-DF2 missed our pass mark (0.2 eV and 25%, with differences under 50% off and 85% right in sign). Trends between faces are barely tested. No measured case had a halogen, a precursor or a large ligand, or was on Mo or a compound.", "A random 75 early fragments were searched again, about three times as hard and from another seed. In rev-vdW-DF2 that found a state over 0.1 eV lower (3% of a mean formation energy) in 6 of them, by at most 0.8 eV. The larger ones among them had had about 50 to 65 starts on PET-MAD, where later ones have 112."], "formation_energy_eV": {"reaction": "CH4(g) + NH3(g) → CHNH* + 2.5 H2(g)", "rev-vdW-DF2": 2.34, "r²SCAN+rVV10": 2.35, "optB88-vdW": 2.3, "RPBE": 3.1, "range": "0.80 eV, 32% of their mean size (0.05 eV without RPBE)", "signs": "agree"}, "in_rev-vdW-DF2": {"bonded": "C to 2 Cu; N to 1 Cu", "bonds_to_the_slab_Å": {"C1–Cu(s)": [1.95, 2.3], "N3–Cu(s)": [1.98]}, "own_bonds_Å": {"C1–H2": 1.1, "C1–N3": 1.31, "N3–H4": 1.03}, "bader_charge_e": -0.4, "bader_charges_e": {"C1": 0.34, "H2": 0.04, "N3": -1.14, "H4": 0.36}, "work_function_eV": {"clean": 5.02, "with_it": 4.29}, "d_band_centre_of_the_bonded_atoms_when_clean_eV": -2.44, "largest_move_of_a_slab_atom_Å": 0.15, "wavenumbers_cm-1": "73 146 201 351 454 514 961 1108 1298 1394 2925 3287", "poses_and_their_eV_above_it_on_the_structures_mesh": [["C to 2 Cu; N to 1 Cu", 0.0], ["C to 2 Cu; N to 1 Cu", 0.02]], "structure_Å": "C1 0.00 0.00 1.71; H2 -0.02 0.65 2.60; N3 -0.51 -1.20 1.81; H4 -0.93 -1.48 2.71; Cu(s) -1.58 0.22 0.05; Cu(s) 1.00 0.29 0.06; Cu(s) -0.36 -2.15 0.08"}, "run_times": ["a search for a fragment's poses with the learned potential PET-MAD (68 atoms): 124 s on 16 vCPUs (Intel Xeon).", "relaxations with a learned potential, and not DFT (68 atoms): 10 s on one shared H100.", "rev-vdW-DF2 relaxation of a slab, 5 runs (64 to 68 atoms): 33 to 359 s each on 16 vCPUs (AMD EPYC, Intel Xeon).", "rev-vdW-DF2 single point on a slab, with a search for lower electronic states, 3 runs (64 to 68 atoms): 61 to 536 s each on 16 vCPUs (AMD EPYC, Intel Xeon).", "r²SCAN+rVV10 single point on a slab, with a search for lower electronic states, 2 runs (64 to 68 atoms): 156 to 221 s each on 16 vCPUs (AMD EPYC).", "optB88-vdW single point on a slab, with a search for lower electronic states, 2 runs (64 to 68 atoms): 51 to 62 s each on 16 vCPUs (AMD EPYC).", "RPBE single point on a slab, with a search for lower electronic states, 2 runs (64 to 68 atoms): 42 to 79 s each on 16 vCPUs (AMD EPYC, Intel Xeon).", "rev-vdW-DF2 force constants of an adsorbate by finite differences in the DFT code (68 atoms): 307 s on 16 vCPUs (AMD EPYC)."]}